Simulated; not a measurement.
{"formula": "Eu4Pa3O12", "space_group": "P1", "property": "relaxed structure and formation energy", "method": {"name": "r²SCAN", "program": "dft", "known_error": "On compounds of Pa to Cm in our tests, with or without rVV10, it missed over 50 measured formation enthalpies by 0.07 to 0.08 eV per atom and 147 volumes by 2.2% on average. Its competing phases and elements may have used any of our builds. Put on one zero, their energies agreed within 0.13 meV per atom in nine of ten, but about one magnetic run in fifty ended in another state."}, "notes": ["A learned potential took the relaxation's first steps, and DFT finished it. No distortion of lower symmetry was looked for, except any that an order of spins or orbitals brings, so the crystal may be unstable against one.", "The values with spin–orbit coupling rest on a further run, with no atom moved and the spins started along c. All the others leave it out. With Pa to Cm we haven't tested the coupling's effect on the formation energy against measurement, and it can differ much between functionals and between programs.", "The hull is built from a list of measured and predicted phases of these elements, in the same method. Most of those were relaxed by a learned potential and then loosely by DFT, which in a few left the potential's cell as it was.", "In our tests the cohesive energies of Th to Cm missed by up to 1 eV per atom.", "A label such as Eu1 counts that element's sites, in the structure's order.", "Our list of phases has no other structure of this formula, so none was compared.", "Few compounds of Pa have been made, so a missing competing phase is likelier than usual.", "r²SCAN can make the volume of a compound of divalent Eu 5% too small.", "Protactinium has no stable isotope, so this crystal is radioactive.", "r²SCAN can choose the wrong magnetic order in a metal."], "caution": "Some of these results are doubtful; see the notes after them.", "values": {"formation_energy_eV_per_atom": -3.707, "energy_above_hull_meV_per_atom": 0, "cohesive_energy_eV_per_atom": 6.97, "band_gap_eV": 0.0, "states_at_fermi_level_per_eV_per_atom": 0.77, "unenhanced_sommerfeld_coefficient_mJ_per_K2_per_mol_of_atoms": 1.81, "density_g_per_cm3": 8.42, "volume_Å3_per_atom": 15.49, "magnetic_order": "ferromagnetic", "kind_of_order_is_decided_in_this_method": false, "net_moment_μB_per_formula_unit": 27.0, "formation_energy_with_spin_orbit_eV_per_atom": -3.727, "band_gap_with_spin_orbit_eV": 0.0, "states_at_fermi_level_with_spin_orbit_per_eV_per_atom": 0.77, "dimensions_of_bonding": 3, "is_polar": true, "nearest_neighbours_Å": {"Pa–O": 2.07, "Eu–O": 2.37}, "neighbours": {"Eu1, Eu2 and Eu4": "7 O at 2.37 to 2.75 Å", "Eu3": "7 O at 2.38 to 2.80 Å", "Pa1": "6 O at 2.12 to 2.24 Å [PaO₆ octahedron, angles 76 to 105°]", "Pa2 and Pa3": "7 O at 2.07 to 2.49 Å", "O1, O2, O10, O11 and O12": "1 Pa at 2.07 to 2.20 Å and 3 Eu at 2.37 to 2.66 Å", "O3 and O5": "2 Pa (1 at 2.20 to 2.21 and 1 at 2.48 to 2.49 Å) and 2 Eu at 2.44 to 2.46 Å", "O4": "2 Pa at 2.21 and 2.25 Å (138° apart) and 2 Eu at 2.48 and 2.80 Å", "O6": "3 Pa (1 at 2.24, 1 at 2.31 and 1 at 2.43 Å) and 1 Eu at 2.75 Å", "O7": "2 Pa at 2.21 and 2.30 Å and 2 Eu at 2.53 and 2.61 Å", "O8 and O9": "2 Pa at 2.15 to 2.35 Å and 2 Eu at 2.38 to 2.65 Å"}, "shortest_distances_of_other_pairs_Å": {"Eu–Pa": 3.7, "Eu–Eu": 3.71, "Pa–Pa": 3.73}, "lowest_mixture_of_other_formulas": [{"formula": "Eu3PaO6", "space_group": "R-3", "share_of_atoms": 0.526, "formation_energy_eV_per_atom": -3.543, "structure_is_by_analogy": true}, {"formula": "EuPa2O6", "space_group": "Immm", "share_of_atoms": 0.474, "formation_energy_eV_per_atom": -3.877, "structure_is_by_analogy": true}], "energy_above_that_mixture_meV_per_atom": -6}, "structure": {"cell": {"a": 6.676, "b": 6.783, "c": 6.804, "alpha": 99.51, "beta": 100.03, "gamma": 98.41}, "sites": [["Eu", "1a", 0, 0, 0], ["Eu", "1a", 0.0908, 0.2555, 0.5692], ["Eu", "1a", 0.2527, 0.5546, 0.099], ["Eu", "1a", 0.7908, 0.7201, 0.3951], ["Pa", "1a", 0.3978, 0.8564, 0.7009], ["Pa", "1a", 0.5337, 0.1589, 0.3053], ["Pa", "1a", 0.701, 0.464, 0.8452], ["O", "1a", 0.0919, 0.9134, 0.6343], ["O", "1a", 0.2494, 0.2619, 0.28], ["O", "1a", 0.35, 0.5473, 0.7692], ["O", "1a", 0.3611, 0.944, 0.0179], ["O", "1a", 0.4493, 0.8157, 0.3879], ["O", "1a", 0.4847, 0.1745, 0.6534], ["O", "1a", 0.5823, 0.4097, 0.1193], ["O", "1a", 0.7033, 0.7864, 0.7622], ["O", "1a", 0.7724, 0.4187, 0.5331], ["O", "1a", 0.8073, 0.0541, 0.2852], ["O", "1a", 0.9336, 0.6732, 0.0876], ["O", "1a", 0.9545, 0.3017, 0.8801]], "relaxed_in": "r²SCAN", "before_relaxation": {"source": "a guess, made by putting other elements into another crystal's structure, and relaxing or resizing it with learned potentials", "space_group": "P1", "cell": {"a": 6.701, "b": 6.773, "c": 6.784, "alpha": 99.44, "beta": 100, "gamma": 98.49}, "sites": [["Eu", "1a", 0, 0, 0], ["Eu", "1a", 0.0856, 0.2541, 0.5667], ["Eu", "1a", 0.2494, 0.552, 0.096], ["Eu", "1a", 0.7881, 0.7215, 0.3921], ["Pa", "1a", 0.3955, 0.8566, 0.6992], ["Pa", "1a", 0.5317, 0.1608, 0.3047], ["Pa", "1a", 0.6995, 0.4655, 0.8439], ["O", "1a", 0.0888, 0.9115, 0.6315], ["O", "1a", 0.2462, 0.2645, 0.2792], ["O", "1a", 0.3438, 0.5472, 0.7645], ["O", "1a", 0.3604, 0.9469, 0.0164], ["O", "1a", 0.446, 0.8135, 0.3856], ["O", "1a", 0.4833, 0.1746, 0.6512], ["O", "1a", 0.5793, 0.4099, 0.117], ["O", "1a", 0.7017, 0.7873, 0.7632], ["O", "1a", 0.7702, 0.4192, 0.5304], ["O", "1a", 0.8056, 0.0541, 0.2817], ["O", "1a", 0.9339, 0.6734, 0.0879], ["O", "1a", 0.9503, 0.2997, 0.8785]]}}, "notes_on_the_results": {"notes": ["The states at the Fermi level are averaged over about 0.1 eV. Its bands overlap so little that this average may be what gives it most of them, so they and the Sommerfeld coefficient are only rough.", "Through its 7 O, Eu1 shares edges with 6 Eu and 3 Pa, and corners with 3 Pa. Through their 7 O, Eu2 to Eu4 each share edges with 4 Eu and 5 Pa, and corners with 2 Eu and 1 Pa. Through its 6 O, Pa1 shares edges with 4 Eu and 2 Pa, and corners with 4 Eu and 2 Pa (Pa–O–Pa 134 to 138°). Through their 7 O, Pa2 and Pa3 each share edges with 7 Eu and 2 Pa, and corners with 1 Eu and 2 Pa.", "The formation energy is relative to distorted bcc Eu (antiferromagnetic in r²SCAN), tetragonal Pa and O₂ molecules.", "The relaxed crystal is itself among the listed phases, one built by analogy with a form of Y₄Zr₃O₁₂.", "The magnetic order is undecided, since the lowest states are too close to rank with confidence.", "Any gap is under 0.05 eV, as the valence and conduction bands touch or nearly do. r²SCAN puts europium's filled 4f states too high, which often closes a gap, and then makes its magnetic order unreliable. In that functional the crystal's electrons nearly fill whole bands, so the real one may well be a semiconductor."]}, "run_times": {"relaxation_and_ground_state": ["The learned potential PET-OMat, first guess at the structure, which DFT may not use (19 atoms): 10 s on 4 vCPUs (Intel Xeon).", "r²SCAN single point, 42 runs (spin-polarised): from 17 s (19 atoms, 36 k-points) to 3.1 min (38 atoms, 180 k-points) on 16 vCPUs, summing to 52 min.", "r²SCAN relaxation (19 atoms, 150 k-points, spin-polarised, 6 steps): 2.0 min on 16 vCPUs (Intel Xeon).", "r²SCAN single point with band energies, 3 runs (19 atoms, 360 k-points, spin-polarised): from 2.0 min to 4.5 min (both of those: bands at 227 k-points) on 16 vCPUs, summing to 11 min.", "r²SCAN single point with density of states (19 atoms, 75 k-points, 600-point k-mesh for the density of states, spin-polarised): 73 s on 16 vCPUs (Intel Xeon).", "r²SCAN+SOC single point with density of states (19 atoms, 75 k-points, 600-point k-mesh for the density of states): 5.1 min on 16 vCPUs (Intel Xeon).", "Together these used 19 vCPU-hours."]}}